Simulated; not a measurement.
{"formula": "MgC2", "space_group": "P4_2/mnm", "property": "Raman spectrum", "method": {"name": "harmonic modes at Γ, from force constants, Born charges and Raman tensors by perturbation theory in r²SCAN, with Placzek's formula for a powder's areas at 532 nm and 300 K, off resonance", "program": "The DFT code, with our own scripts for the modes, their symmetries and their areas", "known_error": "In our tests on 40 insulators, half of 110 measured Raman lines were met within 1.4%, and nine in ten within 7%; none of those crystals had an imaginary mode at Γ."}, "notes": ["Strongest means of largest area. Widths aren't calculated, and a narrow line may stand taller.", "Only a few kinds of bond are examined in naming a mode's motion, so it may also stretch others.", "The remaining notes are on the crystal's structure and ground state.", "The gap in r²SCAN is typically 20 to 30% too narrow, by our tests."], "caution": "Some of these results are doubtful; see the notes after them.", "structure": {"cell": {"a": 3.936, "c": 4.935}, "sites": [["Mg", "2a", 0, 0, 0], ["C", "4f", 0.3882, 0.3882, 0]], "relaxed_in": "r²SCAN", "starting_structure": "a calculated one from the Materials Project"}, "values": {"lines_allowed_by_symmetry": 4, "strongest_line_cm-1": null, "strongest_line_percent_of_area": null, "strongest_line_efficiency_1e-9_per_cm_per_sr": null, "total_efficiency_1e-9_per_cm_per_sr": null, "lines": [{"frequency_cm-1": 345, "symmetry": "B1g", "area_percent_of_strongest": null, "kinetic_energy_and_motion": "C 100%; turns C₂ groups"}, {"frequency_cm-1": 355, "symmetry": "Eg", "area_percent_of_strongest": null, "kinetic_energy_and_motion": "C 100%; turns C₂ groups"}, {"frequency_cm-1": 1971, "symmetry": "A1g", "area_percent_of_strongest": null, "kinetic_energy_and_motion": "C 100%; stretches C–C"}, {"frequency_cm-1": 1978, "symmetry": "B2g", "area_percent_of_strongest": null, "kinetic_energy_and_motion": "C 100%; stretches C–C"}], "optical_modes_by_where_symmetry_allows_them": {"Raman": "A1g + B1g + B2g + Eg", "infrared": "A2u + 3Eu", "neither Raman nor infrared": "A2g + 2B1u"}, "mean_electronic_permittivity": 3.91}, "ground_state": {"method": "r²SCAN", "program": "dft", "energy_above_hull_meV_per_atom": 310, "magnetic_order": "none"}, "notes_on_the_results": {"notes": ["By the unsettled areas, the line of largest area, at 1971 cm⁻¹ and of symmetry A1g, has an efficiency of 1061 × 10⁻⁹ per cm and steradian, and 66% of the area of all the lines. Together, they have 1605 × 10⁻⁹ per cm and steradian.", "No strongest line or area counts as a value, since the structure is unstable as calculated.", "In the vibration at 1971 cm⁻¹, with the largest move of an atom taken as 0.1 Å, the first-order changes of length include +0.20 Å for C–C (1.25 Å long) and −0.10 to +0.02 Å for Mg–C (2.16 to 2.54 Å long, and changing most at 2.16).", "An imaginary frequency means that in r²SCAN the crystal would distort along that vibration. Moving the atoms along the vibration at 110i cm⁻¹ would lower the space group to Amm2 or Pmn2_1, or further, depending on how its components are combined.", "An imaginary mode, Eu at 110i cm⁻¹, isn't Raman-active, and so isn't among the lines.", "Its harmonic spectrum, by frozen waves, has a mode of 118i cm⁻¹ at Z, so the crystal may distort at 0 K, and all of this is for the undistorted structure."]}, "run_times": {"this_property": ["r²SCAN DFPT Γ-point phonons, permittivity and Born charges with their ground state (6 atoms, 108 k-points, further k-points of its own for the field's response): 18 s on 4 vCPUs (AMD EPYC).", "r²SCAN DFPT Raman tensors and χ⁽²⁾ with their ground state (6 atoms, 4×4×4 k-mesh, 180-point k-mesh for the density and further k-points of its own for the field's response): 14 s on 16 vCPUs (AMD EPYC).", "Together these used 4.9 vCPU-minutes."]}}